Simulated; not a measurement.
{"formula": "MgSbAsO6", "space_group": "P-31c", "property": "orbital make-up of the electronic states", "method": {"name": "r²SCAN, with Löwdin's projections of the states", "program": "our DFT code", "known_error": "In our tests on 61 crystals, our DFT code and VASP agreed within 0.05 eV on a centre and 1 point on a share nine times in ten, but another choice of orbitals often changes a share by 10 to 60% of itself, and typically moves a centre by 0.1 eV, or by 0.3 for an early metal's d and 0.7 for a metal's p."}, "notes": ["Our DFT code projects the states on free atoms' orbitals, made orthogonal by Löwdin's method, and our own script averages over energy, so counts and shares are approximate.", "A shell's centre is the mean energy of the middle 80% of its filled states, over all its element's atoms, and its marks are the means around their 10% and 90% points. Its count includes its share of the bonds, so a formally empty shell has one too.", "What a shell has below the lowest energy that is counted, as in the 2s bands of N, O and F, is left out, so its count can be short.", "Energies are from the valence-band top, and states are counted down to −12 eV, or −17 for Sb 5s and As 4s. A shell may have gaps between its marks, so its centre is a mean and needn't be a level. Weight in a distant band can pull a mark far out, and the centre too.", "The shares of the highest filled and the lowest empty state are means over any states that are degenerate with them. Those within 0.3 eV can differ, since a flatter band nearby can outweigh that state.", "These states are calculated without spin–orbit coupling, which would split Sb 5p.", "The remaining notes are on the crystal's structure and ground state.", "The gap in r²SCAN is typically 20 to 30% too narrow, by our tests."], "caution": "Some of these results are doubtful; see the notes after them.", "values": {"filled_shells": {"Sb 5s": {"electrons_per_atom": 0.7, "centre_eV": -7.87, "lower_mark_eV": -9.9, "upper_mark_eV": -6.5}, "Sb 5p": {"electrons_per_atom": 1.1, "centre_eV": -4.52, "lower_mark_eV": -6.0, "upper_mark_eV": -2.4}, "As 4s": {"electrons_per_atom": 0.7, "centre_eV": -9.35, "lower_mark_eV": -10.1, "upper_mark_eV": -7.6}, "As 4p": {"electrons_per_atom": 1.1, "centre_eV": -5.24, "lower_mark_eV": -6.0, "upper_mark_eV": -3.4}, "O 2p": {"electrons_per_atom": 5.0, "centre_eV": -2.49, "lower_mark_eV": -6.2, "upper_mark_eV": -0.4}}, "shares_within_0.3_eV_of_the_valence_band_top_percent": {"O 2p": 98, "the rest": 1}, "shares_within_0.3_eV_of_the_conduction_band_bottom_percent": {"O 2p": 23, "Sb 5s": 20, "As 4s": 16, "the rest": 42}, "shares_of_the_highest_filled_state_percent": {"O 2p": 99, "the rest": 1}, "shares_of_the_lowest_empty_state_percent": {"O 2p": 19, "Sb 5s": 19, "As 4s": 16, "the rest": 46}}, "structure": {"cell": {"a": 4.981, "c": 9.041}, "sites": [["Mg", "2b", 0, 0, 0], ["Sb", "2c", "1/3", "2/3", 0.25], ["As", "2d", "2/3", "1/3", 0.25], ["O", "12i", 0.0216, 0.3677, 0.6354]], "relaxed_in": "r²SCAN", "starting_structure": "a calculated one from the Alexandria database"}, "ground_state": {"method": "r²SCAN", "program": "our DFT code", "energy_above_hull_meV_per_atom": 51, "magnetic_order": "none"}, "notes_on_the_results": {"notes": ["The rest of the states lies in shells that aren't named, such as most elements' outer s, or in no orbital, as between the atoms. At the conduction-band bottom it is so large that the named shells are a poor description. Most metals' empty p shells aren't projected on, so their neighbours' counts and shares take in part of that weight."]}, "run_times": {"this_property": ["Our DFT code, r²SCAN single point with density of states (18 atoms, 108 k-points, 1,014-point k-mesh for the density of states): 16 s on 16 vCPUs (AMD EPYC)."]}}